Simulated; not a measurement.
{"formula": "AgCSO3F3", "space_group": "R-3", "property": "band gap", "method": {"name": "HSE06, without phonons or spin–orbit coupling, but for the values that name the coupling", "program": "dft"}, "notes": ["HSE06's band edges were sought on its k-mesh, at points where the ground state's bands lie at or near their edges, and where its own levels pointed to a narrower gap. So a place that symmetry doesn't fix is usually taken from those bands, and is only rough.", "Coordinates of k are in the reciprocal axes of the conventional cell."], "values": {"band_gap_eV": 4.72, "gap_type": "indirect", "valence_top_at": "near k = (0.33, 0.34, 0.11)", "conduction_bottom_at": "Γ", "least_direct_gap_eV": 5.45, "least_direct_gap_at": "Γ", "band_gap_with_spin_orbit_eV": 4.7}, "structure": {"cell": {"a": 5.147, "c": 32.539}, "sites": [["Ag", "6c", 0, 0, 0.1654], ["C", "6c", 0, 0, 0.3831], ["S", "6c", 0, 0, 0.4399], ["O", "18f", 0.0072, 0.2784, 0.451], ["F", "18f", 0.0276, 0.2562, 0.6304]], "relaxed_in": "r²SCAN+rVV10", "starting_structure": "a measured one from the Crystallography Open Database"}, "ground_state": {"method": "r²SCAN+rVV10", "program": "dft", "energy_above_hull_meV_per_atom": 127, "band_gap_eV": 3.33, "magnetic_order": "none"}, "notes_on_the_results": {"notes": ["The gap with spin–orbit coupling is HSE06's, less the 0.02 eV that the coupling takes from the gap in r²SCAN on this structure.", "The remaining notes are on the crystal's structure and ground state.", "Its volume ends 6% smaller than in the measured structure from which it began. The calculation leaves out thermal and zero-point expansion."], "on_the_method": {"known_error": "In our tests on crystals other than halides to which it gave 4 to 6 eV, HSE06 missed 14 measured band gaps by 0.4 eV on average, nearly always too narrow, and 28 edges of absorption by as much, either way."}}, "run_times": {"this_property": ["HSE06 single point with band energies (18 atoms, 25 k-points, bands at 1 k-point): 23 s on 16 vCPUs (AMD EPYC).", "r²SCAN single point (18 atoms, 49 k-points): 4 s on 4 vCPUs (AMD EPYC).", "r²SCAN single point (18 atoms, 196 k-points): 3 s on 16 vCPUs (AMD EPYC).", "r²SCAN single point with band energies (18 atoms, 49 k-points, bands at 47 k-points): 5 s on 16 vCPUs (AMD EPYC).", "r²SCAN single point with band energies, 2 runs (18 atoms, 49 k-points): 8 s (bands at 18 k-points) and 8 s (bands at 15 k-points) on 4 vCPUs (AMD EPYC).", "r²SCAN+SOC single point with band energies (18 atoms, 49 k-points, with a search for the band edges): 3.2 min on 16 vCPUs (AMD EPYC).", "Together these used 61 vCPU-minutes.", "Of these, the runs added for a study of the band edges with spin–orbit coupling used 54 vCPU-minutes."]}}